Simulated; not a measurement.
{"formula": "Cr2CoB2", "space_group": "P4/mbm", "property": "relaxed structure and formation energy", "method": {"name": "r²SCAN", "program": "dft", "known_error": "On magnetic metals in our tests, it missed measured formation enthalpies by 0.08 eV per atom and volumes by 2% on average. Its competing phases and elements may have used any of our builds. Put on one zero, their energies agreed within 0.13 meV per atom in nine of ten, but about one magnetic run in fifty ended in another state."}, "notes": ["A learned potential took the relaxation's first steps, and DFT finished it. No distortion of lower symmetry was looked for, except any that an order of spins or orbitals brings, so the crystal may be unstable against one.", "The hull is built from a list of measured and predicted phases of these elements, in the same method. Most of those were relaxed by a learned potential and then loosely by DFT, which in a few left the potential's cell as it was.", "In our tests the cohesive energies of 22 transition metals missed by 0.4 eV per atom on average, and a compound carries its elements' errors in proportion.", "The states at the Fermi level are averaged over about 0.1 eV.", "r²SCAN puts the magnetic metals Cr, Fe and Co too low in energy beside many of their compounds, so one that has been made can seem unstable, most of all where that element is among its competing phases. In our tests, the formation energies of CoSb, Co₂P, Zr₂Co, HfCo₂, FeGe, FeSi and Cr₃Si lay about 0.1 to 0.2 eV per atom above measured ones, but those of Pt's alloys with Cr or Fe (CrPt₃, FePt, FePt₃ and Fe₃Pt) lay about as far below.", "r²SCAN can give a metal moments that are too large, or that the real one lacks, and can choose the wrong order."], "values": {"formation_energy_eV_per_atom": -0.314, "energy_above_hull_meV_per_atom": 25, "cohesive_energy_eV_per_atom": 5.13, "band_gap_eV": 0.0, "states_at_fermi_level_per_eV_per_atom": 0.47, "unenhanced_sommerfeld_coefficient_mJ_per_K2_per_mol_of_atoms": 1.11, "density_g_per_cm3": 6.84, "volume_Å3_per_atom": 8.95, "magnetic_order": "ferromagnetic", "kind_of_order_is_decided_in_this_method": true, "net_moment_μB_per_formula_unit": 4.64, "dimensions_of_bonding": 3, "is_polar": false, "nearest_neighbours_Å": {"B–B": 1.79, "Co–B": 2.2, "Cr–B": 2.2}, "neighbours": {"Cr": "6 B (4 at 2.20 and 2 at 2.21 Å), 4 Co at 2.52 Å and 7 Cr (1 at 2.69, 4 at 2.87 and 2 at 2.97 Å)", "Co": "4 B at 2.20 Å and 8 Cr at 2.52 Å", "B": "1 B at 1.79 Å, 6 Cr (4 at 2.20 and 2 at 2.21 Å) and 2 Co at 2.20 Å"}, "shortest_distances_of_other_pairs_Å": {"Co–Co": 2.97}, "lowest_mixture_of_other_formulas": [{"formula": "CrB", "space_group": "I4_1/amd", "share_of_atoms": 0.8, "formation_energy_eV_per_atom": -0.424, "structure_is_from": "the Materials Project"}, {"formula": "Co", "share_of_atoms": 0.2}], "energy_above_that_mixture_meV_per_atom": 25}, "structure": {"cell": {"a": 5.488, "c": 2.973}, "sites": [["Cr", "4g", 0.1735, 0.6735, 0], ["Co", "2b", 0, 0, 0.5], ["B", "4h", 0.3845, 0.8845, 0.5]], "relaxed_in": "r²SCAN", "before_relaxation": {"source": "a calculated one from the Alexandria database", "space_group": "P4/mbm", "cell": {"a": 5.39, "c": 2.999}, "sites": [["Cr", "4g", 0.1743, 0.6743, 0], ["Co", "2b", 0, 0, 0.5], ["B", "4h", 0.3826, 0.8826, 0.5]]}}, "notes_on_the_results": {"notes": ["The formation energy is relative to antiferromagnetic bcc Cr, ferromagnetic fcc Co (lower in r²SCAN than its usual form) and α-rhombohedral B.", "Another structure of this formula, one built by analogy with a form of W₂CoB₂, in space group Immm, lies 46 meV per atom above the crystal."]}, "run_times": {"relaxation_and_ground_state": ["The learned potential PET-OMat, first guess at the structure, which DFT may not use (10 atoms): 12 s on 4 vCPUs (AMD EPYC).", "r²SCAN single point, 12 runs (10 atoms): from 6 s (450 k-points, light settings) to 25 s (980 k-points, spin-polarised) on 4 vCPUs, summing to 3.0 min.", "r²SCAN single point, 15 runs (spin-polarised): from 8 s (10 atoms, 448 k-points, light settings) to 32 s (20 atoms, 252 k-points, light settings) on 16 vCPUs (AMD EPYC), summing to 3.6 min.", "r²SCAN relaxation, 3 runs (spin-polarised): from 13 s (10 atoms, 400 k-points, 8 steps) to 32 s (20 atoms, 224 k-points, 6 steps) on 16 vCPUs (AMD EPYC), summing to 73 s.", "r²SCAN single point with band energies (10 atoms, 980 k-points, bands at 237 k-points, spin-polarised): 13 s on 16 vCPUs (AMD EPYC).", "Together these used 94 vCPU-minutes."]}}